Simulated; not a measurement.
{"formula": "Sr4CaO5", "space_group": "I4/m", "property": "point defect", "of": {"defect": "Sr on Ca's site"}, "method": {"name": "r²SCAN supercell at one k-point, searched from several starting structures in PBEsol, corrected for its size, and set against HSE06's band edges", "program": "VASP 6.6.1, with our DFT code for the band edges and the permittivity, and pydefect 0.10.1 for the correction", "known_error": "This sort of defect wasn't checked systematically, but donors' levels deeper than 0.1 eV were 0.4 eV from measured ones on average, and anion vacancies' 0.6 eV; formation energies were 0.5 eV off for Schottky and Frenkel pairs, nearly all in halides, and a like calculation of neutral oxygen vacancies was 0.8 eV off."}, "notes": ["Charges from +2 to −2 were calculated, in a supercell of 50 atoms whose images lie 9.5 Å apart. There, at one mean-value k-point, away from Γ, VASP relaxed 17 defect structures with PBEsol, and then, with r²SCAN, the best at each charge that the defect held. A relaxation stops, often at its first step in the second functional, once it is predicted to gain under 4 meV more in the first or 8 meV in the second, and that gain is counted. One that runs out of steps may have up to 50 meV left. The size correction (after Kumagai and Oba) uses a static permittivity of 18 to 23 by axis.", "O₂ is taken as no richer than at 1000 K and 1 bar, and all else is at 0 K.", "An electron that might trap itself beside it wasn't sought. Only the nearest neighbours are listed, so longer bonds may be left out. HSE06 often makes so wide a gap too narrow, by a few tenths of an eV or, in the widest, by over 2 eV, so levels may lie further from one edge or both than is given, and one just inside the true gap may be missed. The edges' error also passes into the formation energies of charged states, and of those with a shallow or localised carrier.", "The remaining notes are on the crystal's structure and ground state.", "The gap in r²SCAN is typically 20 to 30% too narrow, by our tests."], "caution": "Some of these results are doubtful; see the notes after them.", "structure": {"cell": {"a": 8.044, "c": 5.101}, "sites": [["Sr", "8h", 0.2021, 0.3995, 0], ["Ca", "2a", 0, 0, 0], ["O", "2b", 0, 0, 0.5], ["O", "8h", 0.0952, 0.7102, 0]], "relaxed_in": "r²SCAN", "starting_structure": "a calculated one from the Alexandria database"}, "values": {"host_band_gap_eV": 4.89, "stable_charges": [0], "transition_levels": [], "formation_energy_with_fermi_level_at_valence_band_top_eV": {"0": -0.14}, "formation_energy_with_fermi_level_in_mid_gap_eV": -0.14, "growth_for_these_energies": {"favours_the_defect": "most", "chemical_potentials_from_elements_at_0_K_eV": {"Sr": 0.0, "Ca": -0.49}, "in_equilibrium_with": ["the phases into which the crystal would decompose, in its place", "solid CaO from the Materials Project", "solid SrO from the Materials Project"]}}, "ground_state": {"method": "r²SCAN", "program": "our DFT code", "energy_above_hull_meV_per_atom": 20, "magnetic_order": "none"}, "notes_on_the_results": {"notes": ["Its formation energy is below zero at every Fermi level, so either the crystal takes up this defect in bulk, or a competing phase that would limit it isn't listed.", "Aligned by the mean electrostatic potential, HSE06's valence-band top lies 0.74 eV below r²SCAN's, and its conduction-band bottom 0.32 eV above r²SCAN's, whose gap is 3.83 eV with the supercell's settings. Unless it is said below, a deep level stays put while those edges move, so its depth changes by that edge's shift.", "At a charge of 0, it has 6 O at 2.54 to 2.62 Å, where Ca had 6 O at 2.45 to 2.55 Å. At a charge of +1 the defect has the localised hole. 77% of its orbital is on one O. The O's bond to Ca, of 2.47 Å, lengthens by 0.13 Å, and its 5 bonds to Sr, of 2.54 to 2.62 Å, lengthen by between 0.09 and 0.17 Å.", "These energies put the crystal 20 meV per atom above its competing phases of other formulas, which is within the functional's error, so it is taken as level with them, which narrows the chemical potentials' range or fixes them.", "The following capture's numbers are only for information, and aren't settled, since the energy of one of its two charges isn't. At a charge of +1 the defect can capture an electron from the conduction-band bottom, which frees 4.56 eV. The atoms then move, by 2.7 amu^½ Å in mass-weighted distance, and give 1.21 eV to phonons, so the emission peaks at 3.36 eV. Of that relaxation, 0.45 eV is the correction for the cell's size, mostly for the ions' polarisation beyond it. The motion and its forces are only those within the cell. By the forces that set off that motion, the phonons' mean energy is 42 meV, and so the Huang–Rhys factor is 29. That makes the band 0.53 eV wide at half its height in the cold, and 0.65 eV at 300 K. The two states' parabolas cross 2.3 eV up, which is the classical barrier to capture without light. Any error in HSE06's gap passes into these energies.", "A hole traps itself beside it by 0.32 eV, and in the perfect crystal by 0.42 eV, so the defect hardly binds it, and the energy and levels at a charge of +1 aren't counted.", "These numbers aren't settled, and are only for information. With the Fermi level at the valence-band top, the formation energy came out at 0.89 eV at a charge of +2 and −0.47 eV at +1. A localised carrier's energy is from an orbital of the distorted cell without it, and moves with its band edge from r²SCAN to HSE06. Counted from the valence-band top, the runs put the level (+1/0) at 0.32 eV."]}, "run_times": {"this_property": ["Our DFT code, r²SCAN single point (10 atoms, 48 k-points): 6 s on 4 vCPUs (AMD EPYC).", "Our DFT code, HSE06 single point with band energies (10 atoms, 45 k-points, bands at 2 k-points): 27 s on 16 vCPUs (AMD EPYC).", "Our DFT code, r²SCAN single point with band energies (10 atoms, 6×6×6 k-mesh, bands at 4 k-points): 10 s on 4 vCPUs (AMD EPYC).", "Our DFT code, r²SCAN DFPT Γ-point phonons, permittivity and Born charges with their ground state (10 atoms, 48 k-points, further k-points of its own for the field's response): 15 s on 16 vCPUs (AMD EPYC).", "pydefect, finite-size charge corrections, 17 runs: 2 to 5 s each on 4 vCPUs (AMD EPYC), summing to 43 s.", "Its runs, timed or not, include those on the perfect crystal, and any on an element, but not those behind its hull of competing phases."]}}